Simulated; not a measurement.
{"formula": "Dy2O2(SO4)", "space_group": "C2/c", "property": "electronic permittivity and Born charges", "method": {"name": "HSE06 perturbation theory, with the ions held, on the structure from r²SCAN", "program": "our DFT code", "known_error": "In our tests of HSE06 on 19 crystals without moments, the electronic permittivity was typically 2% from the measured one, and at worst 35% too low, but no tested crystal had 4f in the core."}, "notes": ["The indices and the reflectance, at normal incidence, hold well below the gap and above the vibrations, and the polarisability is by Clausius and Mossotti's relation. A single permittivity is a mean over directions, and the single index and the reflectance follow from the mean electronic permittivity. The principal indices are listed lowest first, and the birefringence is their spread.", "Tensors have x along a and y in the plane of a and b, and a Born tensor is that of the atom at its site's listed position, with a row for each direction of the field. An element's sites are numbered in the structure's order.", "The structure's stability wasn't tested in HSE06.", "The remaining notes are on the crystal's structure and ground state.", "Dy is calculated as trivalent, with its 4f electrons held in the core, so their moment and levels are left out. Its PAW file is pslibrary's, regenerated with an added f projector that was set by agreement with VASP.", "The gap in r²SCAN is usually too narrow, but the 4f levels that are left out, above all Pr's and Tb's, can really lie inside a wide gap, and make the real one narrower still."], "structure": {"cell": {"a": 13.353, "b": 4.142, "c": 7.99, "beta": 107.94}, "sites": [["Dy", "8f", 0.1713, 0.0094, 0.0846], ["S", "4e", 0, 0.4449, 0.25], ["O", "8f", 0.0004, 0.2321, 0.4002], ["O", "8f", 0.0951, 0.3545, 0.7982], ["O", "8f", 0.2452, 0.481, 0.6229]], "relaxed_in": "r²SCAN", "starting_structure": "a calculated one from the Open Quantum Materials Database"}, "values": {"electronic_permittivity": 3.39, "refractive_index": 1.84, "principal_refractive_indices": [1.794, 1.865, 1.868], "birefringence": 0.074, "reflectance_below_the_gap": 0.088, "electronic_polarisability_Å3_per_formula_unit": 11.1, "electronic_permittivity_tensor": [[3.24, 0, -0.07], [0, 3.49, 0], [-0.07, 0, 3.46]], "born_charges_e": [{"site": "Dy", "mean": 3.83, "tensor": [[3.48, -0.04, -0.16], [-0.04, 4.03, -0.22], [-0.17, -0.01, 3.98]]}, {"site": "S", "mean": 3.9, "tensor": [[3.89, 0, 0.01], [0, 3.91, 0], [0.04, 0, 3.89]]}, {"site": "O1", "mean": -1.71, "tensor": [[-1.6, -0.23, 0.13], [-0.22, -1.61, 0.67], [0.12, 0.73, -1.93]]}, {"site": "O2", "mean": -1.67, "tensor": [[-2.01, 0.66, -0.25], [0.61, -1.61, 0.22], [-0.25, 0.24, -1.39]]}, {"site": "O3", "mean": -2.39, "tensor": [[-1.81, -0.1, 0.28], [-0.06, -2.76, -0.1], [0.28, 0, -2.6]]}]}, "ground_state": {"method": "r²SCAN", "program": "our DFT code", "energy_above_hull_meV_per_atom": 0, "magnetic_order_without_4f_moments": "none"}, "run_times": {"this_property": ["Our DFT code, HSE06 single point (18 atoms, 16 k-points): 34 s on 16 vCPUs (AMD EPYC).", "Our DFT code, HSE06 DFPT permittivity and Born charges with their ground state (18 atoms, 16 k-points): 4.0 min on 16 vCPUs (AMD EPYC).", "Together these used 73 vCPU-minutes."]}}